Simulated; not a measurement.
{"formula": "TlU2Se6", "space_group": "Immm", "property": "phonon-limited electrical resistivity", "method": {"name": "An attempt at harmonic phonons and their coupling to each spin's electrons by linear response in PBEsol, without spin–orbit coupling", "program": "dft", "known_error": "It leaves out magnons and disorder of the spins, and in our tests it gave 0.24 to 0.79 times the measured resistivities of seven magnets that are ordered at 300 K, and Fe's current a polarisation of 21%, against 77% measured in a film (arXiv:2412.20531), but no crystal in those tests has f electrons among its bands."}, "notes": ["The second relaxation and the linear response have no dispersion forces.", "It's in PBEsol since we don't run r²SCAN's linear response on magnets.", "The remaining notes are on the crystal's structure and ground state.", "A partly filled 5f shell has several states in r²SCAN, and a calculation can end in one that is up to 0.1 eV per atom above the lowest, with another gap and another ranking of the magnetic orders.", "The ground state's moments on uranium are the spins alone, without the orbital moments that spin–orbit coupling brings. The real moments on uranium, and their order, may be quite different, or they may vanish.", "r²SCAN puts the filled 5f levels of uranium too high and the empty ones too low, which can close a gap.", "r²SCAN+rVV10 can give a metal moments that are too large, or that the real one lacks, and can choose the wrong order."], "caution": "The crystal's structure or ground state is in some doubt; see the notes after the results.", "values": {"resistivity_300K_microohm_cm": null}, "structure": {"cell": {"a": 4.06, "b": 5.513, "c": 21.764}, "sites": [["Tl", "2a", 0, 0, 0], ["U", "4j", 0.5, 0, 0.3217], ["Se", "4i", 0, 0, 0.2278], ["Se", "8l", 0, 0.2459, 0.396]], "relaxed_in": "r²SCAN+rVV10", "starting_structure": "a calculated one from the Materials Project"}, "ground_state": {"method": "r²SCAN+rVV10", "program": "dft", "energy_above_hull_meV_per_atom": 0, "magnetic_order": "antiferromagnetic", "kind_of_order_is_decided_in_this_method": false}, "notes_on_the_results": {"notes": ["No value is given. In PBEsol it has an imaginary harmonic phonon, of 6.1i meV at q = (0, 0.33, 0) in the reciprocal axes of the cell that is given, as folded into the magnetic cell's zone. In this magnetic order the crystal may distort, or be held by its atoms' own motion, or the functional may be wrong. In that phonon, Se has 90% of the atoms' mean square displacement. That displacement is 84% along b and 16% along c. Of the mean square motion between Se and its nearest neighbours (U and Se), 73% is along the bonds and the rest across them. The run stops at the first phonon past about 2.5i meV, so any that it hadn't reached may be more strongly imaginary. For the linear response, the crystal was first relaxed again in PBEsol, where its volume is 5.8% smaller, its cell's proportions change by 3% and its atoms move by up to 0.11 Å. The moments within its atoms' spheres are 12% below the ground state's. PBEsol treats the f electrons of U as ordinary band electrons, which is wrong where they are nearly localised.", "The remaining notes are on the crystal's structure and ground state.", "The magnetic order is undecided, since the lowest states are too close to rank with confidence.", "Spin–orbit coupling takes the ground state's density of states at the Fermi level from 0.14 to 0.21 per eV per atom."]}, "run_times": {"this_property": ["PBEsol single point (18 atoms, 20 k-points, spin-polarised): 31 s on 4 vCPUs (AMD EPYC).", "PBEsol relaxation, 2 runs (18 atoms, spin-polarised): 2.9 min (220 k-points, 5 steps) and 5.9 min (80 k-points, 11 steps) on 16 vCPUs (AMD EPYC).", "PBEsol DFPT electron–phonon coupling with its ground state and Boltzmann resistivity, stopped early after an imaginary phonon (18 atoms, 243 k-points, 9-point q-mesh, spin-polarised): 8.5 h on 60 vCPUs (Intel Xeon).", "Together these used 514 vCPU-hours."]}}